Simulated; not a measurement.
{"formula": "CaZn3O4", "space_group": "Amm2", "property": "Seebeck coefficient against doping and temperature", "of": {"carriers": "holes"}, "method": {"name": "Boltzmann equation at a constant relaxation time, on HSE06's bands with spin–orbit coupling, as our own script fitted them to its levels and r²SCAN's", "program": "The DFT code and BoltzTraP2 26.3.1", "known_error": "In our only tests with gaps over 1 eV in r²SCAN, on three oxides and TiCoSb, whose gaps reach 2.2 eV, it fell short of all 14 measured coefficients, typically by a third."}, "notes": ["BoltzTraP2 interpolated the bands from 200 k-points that symmetry leaves distinct, and misses further points near the edges by about 1 meV.", "Each mass is that of one parabolic band with as many holes and the same conductivity or Seebeck coefficient.", "The values without an axis are for grains of all orientations side by side.", "While one sign of carrier conducts, the coefficient depends on how the relaxation time changes with energy, and not on its length. The second set of values has scattering in proportion to the density of states, which in doped crystals missed measurements by more, nearly always falling short, and sometimes had the wrong sign.", "Doping only moves the Fermi level in the static crystal's bands, which is crude at 10²¹ per cm³. Phonon drag and polarons are left out, and whether the crystal can be so doped or so heated isn't calculated.", "The remaining notes are on the crystal's structure and ground state.", "The gap of an oxide of Zn, Cd, In or tetravalent Sn in r²SCAN is often half the real one."], "caution": "Some of these results are doubtful; see the notes after them.", "values": {"net_doping_per_cm3": [1e+18, 1e+19, 1e+20, 1e+21], "seebeck_coefficient_microvolt_per_K": {"300 K": [663, 466, 274, 118], "600 K": [773, 575, 379, 195], "900 K": [830, 632, 435, 243]}, "seebeck_coefficient_with_scattering_by_density_of_states_microvolt_per_K": {"300 K": [581, 384, 197, 66], "600 K": [693, 495, 300, 125], "900 K": [756, 557, 360, 173]}, "seebeck_coefficient_by_axis_microvolt_per_K": {"a": {"300 K": [676, 478, 284, 116], "600 K": [777, 579, 382, 197], "900 K": [836, 637, 440, 248]}, "b": {"300 K": [649, 452, 264, 129], "600 K": [784, 586, 390, 211], "900 K": [846, 647, 450, 258]}, "c": {"300 K": [658, 460, 269, 115], "600 K": [761, 563, 366, 181], "900 K": [812, 613, 416, 222]}}, "conductivity_over_relaxation_time_1e18_per_ohm_m_s": {"300 K": [0.014, 0.14, 1.3, 12], "600 K": [0.012, 0.12, 1.2, 11], "900 K": [0.01, 0.1, 1.0, 9.6]}, "conductivity_over_relaxation_time_by_axis_1e18_per_ohm_m_s": {"a": {"300 K": [0.017, 0.17, 1.7, 16], "600 K": [0.015, 0.15, 1.5, 14], "900 K": [0.013, 0.13, 1.3, 13]}, "b": {"300 K": [0.0095, 0.095, 0.91, 7.8], "600 K": [0.0081, 0.081, 0.81, 7.8], "900 K": [0.0074, 0.074, 0.74, 7.3]}, "c": {"300 K": [0.015, 0.15, 1.4, 13], "600 K": [0.012, 0.12, 1.2, 11], "900 K": [0.0094, 0.094, 0.94, 8.7]}}, "fermi_level_below_the_valence_band_top_eV": {"300 K": [-0.13, -0.07, -0.01, 0.09], "600 K": [-0.33, -0.21, -0.09, 0.05], "900 K": [-0.55, -0.37, -0.19, 0.0]}, "conductivity_mass_in_electron_masses": {"300 K": [2.1, 2.1, 2.1, 2.3], "600 K": [2.4, 2.4, 2.4, 2.6], "900 K": [2.8, 2.8, 2.8, 2.9]}, "seebeck_mass_in_electron_masses": {"300 K": [3.7, 3.7, 3.8, 4.4], "600 K": [4.4, 4.4, 4.4, 4.6], "900 K": [4.5, 4.5, 4.5, 4.6]}, "highest_power_factor_over_relaxation_time_1e10_W_per_m_K2_s": {"300 K": 17, "600 K": 42, "900 K": 56}, "doping_at_that_power_factor_per_cm3": {"300 K": 1e+21, "600 K": 1e+21, "900 K": 1e+21}, "seebeck_coefficient_at_that_power_factor_microvolt_per_K": {"300 K": 118, "600 K": 195, "900 K": 243}, "gap_of_these_bands_eV": 2.84}, "structure": {"cell": {"a": 3.318, "b": 7.494, "c": 8.043}, "sites": [["Ca", "2a", 0, 0, 0], ["Zn", "2a", 0, 0, 0.3939], ["Zn", "4e", 0.5, 0.202, 0.6757], ["O", "2b", 0.5, 0, 0.2429], ["O", "2b", 0.5, 0, 0.8198], ["O", "4d", 0, 0.2042, 0.5461]], "relaxed_in": "r²SCAN", "starting_structure": "a calculated one from the Alexandria database"}, "ground_state": {"method": "r²SCAN", "program": "dft", "energy_above_hull_meV_per_atom": 97, "magnetic_order": "none"}, "notes_on_the_results": {"notes": ["The bands are r²SCAN's, corrected by a fit to HSE06's own levels at 62 k-points. Near the edges the fit misses a point that is left out of it by about 4 meV, on average.", "The bands have a gap of 2.84 eV, against a gap of 1.68 eV in r²SCAN with spin–orbit coupling.", "Within 0.3 eV of their top, the valence bands have maxima at a point near k = (0, 0.22, 0) (2 valleys), at Γ (one valley, in one spin–orbit branch, 0.04 eV lower) and at Γ (one valley, in one spin–orbit branch, 0.08 eV lower). Here k is in the reciprocal axes of the conventional cell. Valleys with a barrier of under 15 meV between them count as one. Where the coupling parts the spins, a valley that is named for a point may lie beside it.", "The highest power factor is sought among the dopings of 10¹⁷ to 10²¹ per cm³ that give the coefficient the carriers' own sign, and leave the Fermi level within 0.5 eV of the gap. At 300, 600 and 900 K it is still rising at one of those limits."]}, "run_times": {"this_property": ["r²SCAN+SOC single point with band energies, 3 runs (8 atoms, 90 k-points): from 8 s (bands at 31 k-points) to 14 s (bands at 81 k-points) on 16 vCPUs (AMD EPYC), summing to 33 s.", "r²SCAN+SOC single point with band energies, 3 runs (8 atoms, 90 k-points): from 15 s (bands at 7 k-points) to 21 s (bands at 16 k-points) on 4 vCPUs, summing to 52 s.", "Gaussian-process model of a hybrid's correction to the bands, 3 runs: 1 to 3 s each on 4 vCPUs (AMD EPYC), summing to 6 s.", "HSE06+SOC single point with band energies, 2 runs (8 atoms, 54 k-points, light settings): 45 s (bands at 20 k-points) and 61 s (bands at 26 k-points) on 16 vCPUs (AMD EPYC).", "BoltzTraP2, band interpolation and Boltzmann transport (8 atoms, 14 bands, 200 irreducible k-points): 9 s on 4 vCPUs (AMD EPYC).", "BoltzTraP2, band interpolation and search for valleys (8 atoms, 14 bands, 200 irreducible k-points): 4 s on 4 vCPUs (AMD EPYC).", "Together these used 42 vCPU-minutes."]}}